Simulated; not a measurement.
{"formula": "CsAg5Te3", "space_group": "P4_2/mnm", "property": "relaxed structure and ground state", "method": {"name": "PBE+D3", "program": "dft", "in_general": "The crystal is relaxed with density functional theory in a plane-wave PAW code, using PBE+D3, with spin. That is PBE, a GGA functional, with the D3(BJ) correction for dispersion forces. DFT starts from a learned potential's guess (PET-MAD or PET-OMat) where that lies near the starting structure, and from the starting structure too where the guess goes far. A few collinear magnetic orders are tried wherever a moment survives, and the relaxation keeps the starting symmetry unless such an order lowers it. All this is at 0 K, for perfectly ordered crystals, without zero-point energy, spin–orbit coupling or a Hubbard U."}, "structure": {"cell": {"a": 14.52, "c": 4.516}, "sites": [["Cs", "4f", 0.1126, 0.1126, 0], ["Ag", "4g", 0.179, 0.821, 0], ["Ag", "8i", 0.0143, 0.3972, 0], ["Ag", "8i", 0.2123, 0.4159, 0], ["Te", "4f", 0.4025, 0.4025, 0], ["Te", "8i", 0.1781, 0.6162, 0]], "relaxed_in": "PBE+D3", "starting_structure": "a measured one from the Crystallography Open Database", "before_relaxation": {"space_group": "P4_2/mnm", "cell": {"a": 14.672, "c": 4.601}, "sites": [["Cs", "4f", 0.1133, 0.1133, 0], ["Ag", "4g", 0.1762, 0.8238, 0], ["Ag", "8i", 0.0177, 0.3955, 0], ["Ag", "8i", 0.2142, 0.4184, 0], ["Te", "4f", 0.4003, 0.4003, 0], ["Te", "8i", 0.1721, 0.6154, 0]]}}, "values": {"volume_Å3_per_atom": 26.45, "density_g_per_cm3": 7.36, "formation_energy_eV_per_atom": -0.25, "band_gap_eV": 0.0, "magnetic_order": "none"}, "measured": ["Measured at an unlisted temperature: a = 14.672 Å and c = 4.601 Å (Li et al., Journal of Alloys and Compounds, 1995; COD 1509919). The relaxed volume is 3.9% smaller. In the measured cell, the relaxed fractional coordinates put every atom within 0.09 Å of its measured place."], "notes_on_the_results": {"notes": ["Relaxed CsAg₅Te₃: space group P4_2/mnm, 36 atoms in the primitive cell, 26.45 Å³ per atom, 7.36 g/cm³", "Neighbours: Cs has 8 Te (4 at 3.79 and 4 at 3.80 Å) [CsTe₈ cube]. Ag1 has 4 Te (2 at 2.81 and 2 at 2.97 Å) and 4 Ag at 3.08 Å [AgTe₄ tetrahedron, angles 91 to 115°]. Ag2 has 3 Te (1 at 2.80 and 2 at 2.91 Å) and 8 Ag (1 at 2.89, 1 at 3.02 and 6 at 3.11 Å). Ag3 has 4 Te (1 at 2.77, 1 at 2.95 and 2 at 2.98 Å) and 5 Ag (1 at 2.89, 2 at 3.08 and 2 at 3.11 Å) [AgTe₄ tetrahedron, angles 98 to 116°]. Te1 has 4 Ag (2 at 2.77 and 2 at 2.81 Å) and 4 Cs at 3.80 Å [TeAg₄Cs₄ square antiprism]. Te2 has 7 Ag at 2.80 to 2.98 Å and 2 Cs at 3.79 Å.", "Formation energy: −0.250 eV per atom, from bcc Cs (space group Im-3m), fcc Ag (space group Fm-3m) and trigonal Te (space group P3_121).", "Magnetism: no moments. No lower state came from starting with parallel spins.", "Band gap (PBE+D3): none, or under 0.05 eV, as the valence and conduction bands touch or nearly do. They are at most 0.01 eV apart, and the search goes no further. The density of states at the Fermi level, averaged over about 0.1 eV, is 0.03 per eV per atom."]}, "run_times": {"this_calculation": ["The learned potential PET-MAD, first guess at the structure, which DFT may not use (36 atoms): 12 s on 4 vCPUs (AMD EPYC).", "PBE+D3 single point, 2 runs (36 atoms): 36 s (32 k-points, light settings) and 1.8 min (12 k-points, spin-polarised) on 4 vCPUs (AMD EPYC).", "PBE+D3 single point, 3 runs (36 atoms): from 21 s to 36 s (both of those: 32 k-points, spin-polarised, light settings) on 16 vCPUs, summing to 84 s.", "PBE+D3 relaxation (36 atoms, 40 k-points, 5 steps): 34 s on 16 vCPUs (AMD EPYC).", "PBE+D3 single point with band energies, 3 runs (36 atoms, 81 k-points): from 27 s (bands at 8 k-points) to 58 s (bands at 43 k-points) on 16 vCPUs (AMD EPYC), summing to 1.9 min.", "s-dftd3, D3 dispersion energies at several volumes (36 atoms): 2 s on 4 vCPUs (AMD EPYC).", "Together these used 73 vCPU-minutes."]}}